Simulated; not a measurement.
{"formula": "Sc2Ti3Zn2", "space_group": "R3m", "property": "relaxed structure and formation energy", "method": {"name": "r²SCAN", "program": "dft", "known_error": "On alloys and other crystals with few anions or none in our tests, it missed measured formation enthalpies by 0.05 eV per atom and volumes by 1.5% on average. Its competing phases and elements may have used any of our builds. Put on one zero, their energies agreed within 0.13 meV per atom in nine of ten, but about one magnetic run in fifty ended in another state."}, "notes": ["A learned potential took the relaxation's first steps, and DFT finished it. No distortion of lower symmetry was looked for, except any that an order of spins or orbitals brings, so the crystal may be unstable against one.", "The hull is built from a list of measured and predicted phases of these elements, in the same method. Most of those were relaxed by a learned potential and then loosely by DFT, which in a few left the potential's cell as it was.", "In our tests the cohesive energies of 22 transition metals missed by 0.4 eV per atom on average, and a compound carries its elements' errors in proportion.", "The states at the Fermi level are averaged over about 0.1 eV.", "A label such as Sc1 counts that element's sites, in the structure's order.", "The formation energy is relative to hcp Sc (ferromagnetic in r²SCAN, unlike the real metal; the moments lower that metal by about 40 meV per Sc atom), ω-Ti (lower in r²SCAN than its usual form) and hcp Zn.", "Our list of phases has no other structure of this formula, so none was compared."], "caution": "Some of these results are doubtful; see the notes after them.", "values": {"formation_energy_eV_per_atom": -0.155, "energy_above_hull_meV_per_atom": 78, "cohesive_energy_eV_per_atom": 3.73, "band_gap_eV": 0.0, "states_at_fermi_level_per_eV_per_atom": 0.66, "unenhanced_sommerfeld_coefficient_mJ_per_K2_per_mol_of_atoms": 1.56, "density_g_per_cm3": 4.81, "volume_Å3_per_atom": 17.96, "magnetic_order": "ferrimagnetic", "kind_of_order_is_decided_in_this_method": false, "net_moment_μB_per_formula_unit": 0.17, "dimensions_of_bonding": 3, "is_polar": true, "nearest_neighbours_Å": {"Ti–Zn": 2.57, "Ti–Ti": 2.67, "Sc–Zn": 2.77}, "neighbours": {"Sc1": "6 Zn (3 at 2.77 and 3 at 2.83 Å), 5 Ti (1 at 3.15, 3 at 3.26 and 1 at 3.48 Å) and 3 Sc at 3.37 Å", "Sc2": "4 Zn (1 at 2.85 and 3 at 2.89 Å), 7 Ti (1 at 2.87, 3 at 3.01 and 3 at 3.11 Å) and 3 Sc at 3.37 Å", "Ti1": "1 Zn at 2.57 Å, 6 Ti (3 at 2.67 and 3 at 3.04 Å) and 4 Sc (3 at 3.01 and 1 at 3.48 Å)", "Ti2": "4 Zn (1 at 2.84 and 3 at 2.89 Å), 4 Sc (1 at 2.87 and 3 at 3.26 Å) and 6 Ti (3 at 2.94 and 3 at 3.04 Å)", "Ti3": "6 Ti (3 at 2.67 and 3 at 2.94 Å), 1 Zn at 2.74 Å and 4 Sc (3 at 3.11 and 1 at 3.15 Å)", "Zn1": "4 Ti (1 at 2.57 and 3 at 2.89 Å), 4 Sc (3 at 2.77 and 1 at 2.85 Å) and 3 Zn at 3.17 Å", "Zn2": "2 Ti at 2.74 and 2.84 Å, 6 Sc (3 at 2.83 and 3 at 2.89 Å) and 3 Zn at 3.17 Å"}, "lowest_mixture_of_other_formulas": [{"formula": "ScZn", "space_group": "Pm-3m", "share_of_atoms": 0.571, "formation_energy_eV_per_atom": -0.407, "structure_is_from": "the Materials Project"}, {"formula": "Ti", "share_of_atoms": 0.429}], "energy_above_that_mixture_meV_per_atom": 78}, "structure": {"cell": {"a": 4.611, "c": 20.491}, "sites": [["Sc", "3a", 0, 0, 0], ["Sc", "3a", 0, 0, 0.4344], ["Ti", "3a", 0, 0, 0.1698], ["Ti", "3a", 0, 0, 0.5744], ["Ti", "3a", 0, 0, 0.8465], ["Zn", "3a", 0, 0, 0.2954], ["Zn", "3a", 0, 0, 0.7129]], "relaxed_in": "r²SCAN", "before_relaxation": {"source": "a calculated one from the Open Quantum Materials Database", "space_group": "R3m", "cell": {"a": 4.599, "c": 20.533}, "sites": [["Sc", "3a", 0, 0, 0], ["Sc", "3a", 0, 0, 0.4344], ["Ti", "3a", 0, 0, 0.169], ["Ti", "3a", 0, 0, 0.5735], ["Ti", "3a", 0, 0, 0.8463], ["Zn", "3a", 0, 0, 0.295], ["Zn", "3a", 0, 0, 0.7124]]}}, "notes_on_the_results": {"notes": ["Another order lies about as low in the rougher runs, and the net moment is small, so the kind of order isn't decided.", "DFT often gives a metal weak moments that the real one lacks, so this one's may not be real."]}, "run_times": {"relaxation_and_ground_state": ["The learned potential PET-MAD, first guess at the structure, which DFT may not use (7 atoms): 14 s on 4 vCPUs (AMD EPYC).", "r²SCAN single point (7 atoms, 108 k-points, spin-polarised): 29 s on 4 vCPUs (AMD EPYC).", "r²SCAN relaxation, 2 runs (7 atoms, 320 k-points, spin-polarised, 6 steps): 19 s each on 16 vCPUs (AMD EPYC).", "r²SCAN single point, 10 runs: from 9 s (7 atoms, 256 k-points, light settings) to 51 s (7 atoms, 864 k-points, spin-polarised) on 4 vCPUs (AMD EPYC), summing to 4.5 min.", "r²SCAN single point, 9 runs (14 atoms, spin-polarised): from 16 s (128 k-points, light settings) to 26 s (432 k-points) on 16 vCPUs, summing to 3.0 min.", "r²SCAN single point with band energies (7 atoms, 864 k-points, bands at 168 k-points, spin-polarised): 38 s on 16 vCPUs (Intel Xeon).", "Together these used 89 vCPU-minutes."]}}